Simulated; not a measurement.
{"material": "amorphous Ga₁O₁.₂₉N₀.₁₄ on monolayer WS₂", "family": "amorphous insulators on monolayer channels", "design": {"channel": "WS2", "host": "Ga", "guest": null, "share": 0.3, "nitrogen": 0.1}, "what": "one periodic stack of amorphous Ga₁O₁.₂₉N₀.₁₄ and monolayer WS₂, with two interfaces", "formula": "Ga57W12H8N9O76S24", "method": "A stack is periodic, with one perfect trigonal prismatic sheet of 12 formula units between the two faces of a film of the insulator. The film was melted and quenched alone by the learned potential PET-MAD, with every mass set to 25 u, and four hydrogens on each face, which extra anions balance (two H₂O in an oxide). Restraints kept it within 21 Å, the anions apart, and each hydrogen on an anion near its face. That potential, with D3's dispersion, laid the sheet on the film and set the stack's height. Then r²SCAN+rVV10 relaxed its atoms for up to about eight steps at Γ, and r²SCAN at one other k-point lined up the sheet and the film's middle by the potentials at their atoms. The insulator's edges are medians over 6 cells of the glass alone, which PET-MAD quenched and r²SCAN relaxed. They are from PBE0 with 1/ε∞ of exact exchange, in one snapshot of PET-MAD's zero-point and 300 K vibrations. The sheet is cut from the 2H crystal, as r²SCAN+rVV10 relaxes that. Its edges are the free sheet's in HSE06, each moved as spin–orbit coupling moves r²SCAN's. The code is our DFT code, but for the crystal, the spin–orbit shifts and the glass's ε∞, which are VASP's.", "check_against_measurements": {"summary": "This method failed its check, against 20 barriers for holes by photoemission on MoS₂ and WS₂ of one or more layers. A change of insulator was 1.31 eV off (root mean square), where 0.5 was allowed and predicting no change gives 1.28. The values were 1.0 eV off, and the worst, one each of TiO₂ and ZnO, 2.5 eV. Three changes of channel on silica were 0.95 eV off, against 0.57. Six conduction edges by internal photoemission were from 0.4 eV too low to 1.4 eV too high. These figures are from before hydrogen was tethered to the anions in the melt. The channel's gap, which the barrier for electrons subtracts, is unchecked, as are the density, the permittivity and the bonds.", "properties": {}}, "caveats": ["The barriers rest on the dipoles of the film's faces, which the potential and the assumed amount of hydrogen set, and the standard errors leave that out. The potential feels no long-range field, and nothing keeps a film unpolarised. So a stack's barriers are for the film's middle, between faces whose own can differ by 2 eV. An insulator that is grown on a sheet may meet it quite differently, and its screening of the sheet's gap isn't included.", "A stack has a gap if r²SCAN gives it over 0.3 eV at its one k-point. The others are averaged in, and the mean is unsound if they are the majority.", "By our own rule, a cell is partly crystallised if its cations' strongest Bragg peak is over half a perfect crystal's. Glassy ones have 0.15 to 0.4 of it, and some lie between.", "The hybrid's gaps of these glasses can miss those of real films by about 2 eV either way. Silica's is 9.9 eV against a measured 8.9 (Afanas'ev and Stesmans, 2000).", "The quick quench leaves defects in some films, such as molecules of water, or silicon with under four anions."], "this_stack": {"electron_barrier_ev": -0.414, "hole_barrier_ev": 2.615, "r2scan_gap_at_one_k_point_ev": 1.892}, "mean_of_all_stacks": {"electron_barrier_ev": -0.213, "hole_barrier_ev": 2.412, "percent_with_a_gap": 93.75}, "partly_crystallised": false, "strongest_bragg_peak_of_the_cations": 0.223, "closest_pair_across_without_hydrogen": {"atoms": "S–O", "angstrom": 2.81}, "hydrogens_on_no_anion": 0, "oxygens_with_two_or_more_hydrogens": 0, "quench_ps": 15.0, "structure_from_learned_potential": {"lattice_angstrom": [[10.97, 0.0, 0.0], [-5.485, 9.5, 0.0], [0.0, 0.0, 25.523]], "sites_fractional": [["W", 0.1656, 0.6604, 0.0578], ["S", 0.8311, 0.328, 0.9964], ["S", 0.8325, 0.3261, 0.1188], ["W", 0.3318, 0.9935, 0.0573], ["S", 0.998, 0.6599, 0.9969], ["S", 1.0, 0.6615, 0.1196], ["W", 0.164, 0.1595, 0.0564], ["S", 0.831, 0.8254, 0.9969], ["S", 0.8332, 0.829, 0.1197], ["W", 0.3312, 0.4929, 0.0577], ["S", 0.9975, 0.1604, 0.9954], ["S", 0.9986, 0.1614, 0.1182], ["W", 0.4987, 0.8268, 0.0577], ["S", 0.1662, 0.4947, 0.996], ["S", 0.1645, 0.4933, 0.1189], ["W", 0.4974, 0.3257, 0.0581], ["S", 0.1648, 0.9924, 0.996], ["S", 0.1662, 0.9952, 0.1186], ["W", 0.6658, 0.6609, 0.0593], ["S", 0.3334, 0.3276, 0.9962], ["S", 0.3283, 0.3242, 0.1175], ["W", 0.8319, 0.9935, 0.0574], ["S", 0.5003, 0.6596, 0.9972], ["S", 0.4966, 0.6597, 0.1193], ["W", 0.6654, 0.1605, 0.0575], ["S", 0.3322, 0.8263, 0.9962], ["S", 0.3325, 0.8279, 0.119], ["W", 0.8332, 0.4937, 0.0588], ["S", 0.4992, 0.161, 0.9961], ["S", 0.4977, 0.1591, 0.1185], ["W", 0.9985, 0.827, 0.058], ["S", 0.6664, 0.4947, 0.9993], ["S", 0.6643, 0.4921, 0.1201], ["W", 0.9986, 0.3275, 0.057], ["S", 0.6651, 0.9937, 0.9962], ["S", 0.6654, 0.9942, 0.1186], ["Ga", 0.4855, 0.1505, 0.7436], ["N", 0.0291, 0.183, 0.3803], ["N", 0.1541, 0.4874, 0.6333], ["O", 0.5219, 0.9739, 0.5766], ["O", 0.813, 0.9636, 0.3088], ["Ga", 0.7266, 0.0566, 0.7205], ["O", 0.6988, 0.5562, 0.61], ["O", 0.5326, 0.654, 0.556], ["Ga", 0.8624, 0.7112, 0.7889], ["O", 0.2677, 0.6923, 0.541], ["Ga", 0.8585, 0.8523, 0.3481], ["Ga", 0.2307, 0.2192, 0.3898], ["O", 0.4682, 0.3153, 0.7074], ["O", 0.7623, 0.4371, 0.6868], ["Ga", 0.4514, 0.1396, 0.4501], ["O", 0.7492, 0.5492, 0.4198], ["N", 0.6297, 0.4752, 0.8767], ["Ga", 0.8634, 0.8675, 0.6825], ["O", 0.0649, 0.7887, 0.4608], ["O", 0.7849, 0.3028, 0.4016], ["O", 0.4696, 0.7805, 0.768], ["O", 0.7704, 0.077, 0.7909], ["N", 0.5745, 0.0818, 0.6932], ["O", 0.0795, 0.5037, 0.3501], ["Ga", 0.1907, 0.5186, 0.2905], ["O", 0.1287, 0.3324, 0.2793], ["Ga", 0.2159, 0.5566, 0.4882], ["Ga", 0.019, 0.6267, 0.3117], ["O", 0.5961, 0.861, 0.4961], ["O", 0.5327, 0.5951, 0.4384], ["O", 0.0539, 0.0926, 0.2513], ["O", 0.8683, 0.5545, 0.8077], ["O", 0.5803, 0.1895, 0.3166], ["O", 0.3756, 0.5702, 0.3135], ["Ga", 0.7246, 0.2613, 0.6628], ["O", 0.2543, 0.8307, 0.6367], ["O", 0.3442, 0.0629, 0.5086], ["O", 0.0269, 0.3872, 0.7821], ["Ga", 0.9005, 0.2446, 0.8261], ["O", 0.5382, 0.4009, 0.516], ["O", 0.6197, 0.195, 0.4959], ["Ga", 0.3959, 0.8359, 0.3953], ["Ga", 0.4274, 0.4571, 0.5471], ["N", 0.9685, 0.7617, 0.3447], ["O", 0.2824, 0.1931, 0.3218], ["Ga", 0.3556, 0.5501, 0.6572], ["Ga", 0.7146, 0.7096, 0.575], ["O", 0.3978, 0.9247, 0.8528], ["Ga", 0.8821, 0.6482, 0.4718], ["O", 0.5314, 0.5938, 0.6911], ["O", 0.4925, 0.5233, 0.789], ["Ga", 0.2339, 0.25, 0.2592], ["Ga", 0.5096, 0.1377, 0.5591], ["N", 0.4437, 0.2748, 0.41], ["O", 0.0205, 0.0474, 0.496], ["Ga", 0.6365, 0.037, 0.4763], ["Ga", 0.4954, 0.5289, 0.2737], ["Ga", 0.4088, 0.5922, 0.3872], ["Ga", 0.9581, 0.1587, 0.305], ["Ga", 0.7939, 0.4721, 0.5778], ["O", 0.8699, 0.2397, 0.6909], ["O", 0.2675, 0.4069, 0.4039], ["Ga", 0.615, 0.8334, 0.3043], ["O", 0.0498, 0.5804, 0.7174], ["O", 0.3458, 0.0085, 0.2471], ["O", 0.3029, 0.0015, 0.7559], ["Ga", 0.5622, 0.4423, 0.446], ["Ga", 0.4518, 0.9235, 0.6473], ["O", 0.7857, 0.7258, 0.5073], ["Ga", 0.4699, 0.2591, 0.337], ["Ga", 0.4667, 0.7843, 0.5582], ["Ga", 0.7462, 0.5713, 0.3464], ["O", 0.5855, 0.2349, 0.8], ["O", 0.6926, 0.2828, 0.5936], ["Ga", 0.3551, 0.2449, 0.6448], ["Ga", 0.4712, 0.4851, 0.8608], ["Ga", 0.7089, 0.3812, 0.8416], ["O", 0.8428, 0.2249, 0.2879], ["O", 0.017, 0.8299, 0.6719], ["O", 0.6856, 0.6992, 0.334], ["O", 0.8513, 0.4866, 0.5085], ["Ga", 0.5863, 0.715, 0.7517], ["Ga", 0.181, 0.1891, 0.8487], ["O", 0.2919, 0.354, 0.8785], ["O", 0.9696, 0.6001, 0.6081], ["O", 0.5302, 0.7959, 0.372], ["O", 0.0047, 0.1819, 0.594], ["Ga", 0.1639, 0.649, 0.6057], ["O", 0.7054, 0.8812, 0.7055], ["O", 0.8282, 0.3228, 0.8675], ["Ga", 0.9775, 0.0214, 0.5677], ["O", 0.2341, 0.2022, 0.7788], ["O", 0.8278, 0.1461, 0.4755], ["Ga", 0.0341, 0.5582, 0.7902], ["Ga", 0.6359, 0.5043, 0.6837], ["O", 0.5662, 0.4452, 0.3184], ["O", 0.4214, 0.6446, 0.8746], ["Ga", 0.3554, 0.3776, 0.7512], ["Ga", 0.1579, 0.3503, 0.5885], ["Ga", 0.1208, 0.8621, 0.3894], ["Ga", 0.7753, 0.3024, 0.3317], ["O", 0.2522, 0.4282, 0.522], ["Ga", 0.2255, 0.9014, 0.8198], ["O", 0.2486, 0.436, 0.7167], ["O", 0.096, 0.9431, 0.5666], ["Ga", 0.8729, 0.983, 0.7978], ["O", 0.3125, 0.6638, 0.4309], ["O", 0.7968, 0.6738, 0.7169], ["Ga", 0.081, 0.3759, 0.3957], ["Ga", 0.9377, 0.6305, 0.6793], ["O", 0.0472, 0.8638, 0.7923], ["O", 0.9877, 0.1277, 0.845], ["O", 0.8308, 0.4876, 0.3097], ["Ga", 0.1786, 0.946, 0.6292], ["O", 0.8273, 0.878, 0.6081], ["Ga", 0.6736, 0.7671, 0.4601], ["N", 0.3928, 0.3857, 0.2253], ["Ga", 0.5355, 0.0812, 0.2546], ["O", 0.4956, 0.0037, 0.428], ["Ga", 0.1447, 0.0279, 0.7396], ["O", 0.211, 0.035, 0.868], ["O", 0.751, 0.7899, 0.8043], ["O", 0.3945, 0.1174, 0.6147], ["Ga", 0.0598, 0.4069, 0.7023], ["O", 0.0408, 0.4285, 0.4609], ["O", 0.5969, 0.7128, 0.2442], ["O", 0.2673, 0.8525, 0.3556], ["O", 0.4375, 0.7465, 0.6338], ["O", 0.8213, 0.8909, 0.4179], ["O", 0.9652, 0.0092, 0.7339], ["O", 0.6685, 0.1803, 0.2072], ["O", 0.1868, 0.7064, 0.8233], ["N", 0.3462, 0.3905, 0.6134], ["O", 0.1929, 0.095, 0.6709], ["O", 0.1867, 0.0374, 0.4197], ["N", 0.1592, 0.6594, 0.262], ["Ga", 0.3775, 0.7495, 0.8277], ["O", 0.5011, 0.9, 0.2768], ["Ga", 0.1499, 0.9763, 0.4944], ["Ga", 0.8402, 0.3317, 0.4683], ["Ga", 0.301, 0.841, 0.2761], ["Ga", 0.9322, 0.0785, 0.4401], ["H", 0.4537, 0.3477, 0.2109], ["H", 0.5493, 0.7218, 0.2137], ["H", 0.0444, 0.0006, 0.2531], ["H", 0.7559, 0.2119, 0.2268], ["H", 0.3579, 0.6099, 0.9043], ["H", 0.4826, 0.0124, 0.844], ["H", 0.2617, 0.0518, 0.9007], ["H", 0.6641, 0.4974, 0.9141]]}, "structure_after_r2scan": {"lattice_angstrom": [[10.97, 0.0, 0.0], [-5.485, 9.5, 0.0], [0.0, 0.0, 25.523]], "sites_fractional": [["W", 0.1606, 0.5881, 0.0536], ["S", 0.8277, 0.2557, 0.9919], ["S", 0.8293, 0.2548, 0.1148], ["W", 0.3273, 0.9219, 0.0532], ["S", 0.9936, 0.5877, 0.9922], ["S", 0.9948, 0.5887, 0.1155], ["W", 0.1601, 0.0873, 0.053], ["S", 0.8274, 0.7548, 0.9921], ["S", 0.8275, 0.7558, 0.1151], ["W", 0.3269, 0.4212, 0.0533], ["S", 0.9939, 0.0883, 0.9915], ["S", 0.9941, 0.0886, 0.1145], ["W", 0.4946, 0.7556, 0.0532], ["S", 0.1611, 0.4225, 0.9916], ["S", 0.1611, 0.4216, 0.1151], ["W", 0.4937, 0.2541, 0.0538], ["S", 0.16, 0.9204, 0.9918], ["S", 0.161, 0.9218, 0.115], ["W", 0.6611, 0.5882, 0.0538], ["S", 0.3277, 0.2542, 0.992], ["S", 0.3255, 0.2533, 0.1144], ["W", 0.8271, 0.9219, 0.0533], ["S", 0.4946, 0.5875, 0.992], ["S", 0.4936, 0.5885, 0.1147], ["W", 0.6612, 0.0892, 0.0536], ["S", 0.327, 0.7546, 0.9919], ["S", 0.328, 0.7557, 0.1149], ["W", 0.8282, 0.4214, 0.0542], ["S", 0.4944, 0.0891, 0.9917], ["S", 0.4932, 0.0871, 0.1148], ["W", 0.994, 0.7547, 0.0537], ["S", 0.6615, 0.4204, 0.9933], ["S", 0.6606, 0.4212, 0.1157], ["W", 0.9947, 0.2557, 0.053], ["S", 0.661, 0.9227, 0.9917], ["S", 0.6607, 0.9223, 0.115], ["Ga", 0.4882, 0.1707, 0.7452], ["N", 0.0293, 0.1966, 0.3819], ["N", 0.1545, 0.5032, 0.6342], ["O", 0.5206, 0.9892, 0.5795], ["O", 0.8108, 0.9774, 0.3115], ["Ga", 0.7299, 0.075, 0.7216], ["O", 0.6996, 0.572, 0.6112], ["O", 0.5322, 0.6702, 0.5576], ["Ga", 0.8627, 0.7289, 0.7916], ["O", 0.2675, 0.7073, 0.5424], ["Ga", 0.8574, 0.8665, 0.3507], ["Ga", 0.231, 0.233, 0.3906], ["O", 0.4701, 0.3335, 0.7085], ["O", 0.7639, 0.4543, 0.6887], ["Ga", 0.4538, 0.1565, 0.4506], ["O", 0.7474, 0.567, 0.4205], ["N", 0.6467, 0.5146, 0.8747], ["Ga", 0.8653, 0.884, 0.6839], ["O", 0.0643, 0.8035, 0.4623], ["O", 0.7658, 0.3162, 0.404], ["O", 0.4707, 0.7996, 0.7667], ["O", 0.7753, 0.0972, 0.7918], ["N", 0.5765, 0.1001, 0.6952], ["O", 0.0747, 0.5154, 0.352], ["Ga", 0.1874, 0.5318, 0.2926], ["O", 0.1281, 0.3458, 0.2831], ["Ga", 0.2141, 0.5722, 0.4892], ["Ga", 0.015, 0.6403, 0.3137], ["O", 0.5954, 0.8777, 0.4976], ["O", 0.5299, 0.6089, 0.441], ["O", 0.0484, 0.1058, 0.2527], ["O", 0.8746, 0.5739, 0.8078], ["O", 0.5791, 0.2047, 0.316], ["O", 0.3743, 0.5864, 0.3148], ["Ga", 0.7258, 0.2789, 0.6642], ["O", 0.2548, 0.8468, 0.6389], ["O", 0.3449, 0.0786, 0.5091], ["O", 0.0309, 0.4069, 0.7831], ["Ga", 0.9048, 0.2644, 0.8272], ["O", 0.5375, 0.4158, 0.517], ["O", 0.619, 0.2085, 0.4977], ["Ga", 0.3957, 0.8505, 0.3965], ["Ga", 0.4273, 0.4738, 0.5475], ["N", 0.9676, 0.777, 0.3464], ["O", 0.2804, 0.2056, 0.3224], ["Ga", 0.3574, 0.5667, 0.6579], ["Ga", 0.7143, 0.725, 0.5762], ["O", 0.4033, 0.9479, 0.8528], ["Ga", 0.8806, 0.6643, 0.4723], ["O", 0.5342, 0.6118, 0.6916], ["O", 0.4947, 0.5457, 0.7896], ["Ga", 0.229, 0.2615, 0.2601], ["Ga", 0.5088, 0.1519, 0.5603], ["N", 0.4434, 0.2904, 0.4103], ["O", 0.0213, 0.0628, 0.4977], ["Ga", 0.6376, 0.0533, 0.4759], ["Ga", 0.4862, 0.5394, 0.2724], ["Ga", 0.409, 0.6071, 0.3886], ["Ga", 0.9559, 0.1719, 0.3071], ["Ga", 0.7943, 0.4881, 0.5783], ["O", 0.8717, 0.2576, 0.6919], ["O", 0.2685, 0.4212, 0.4045], ["Ga", 0.6137, 0.8446, 0.3066], ["O", 0.0536, 0.5991, 0.7178], ["O", 0.3454, 0.0198, 0.2473], ["O", 0.3051, 0.0222, 0.757], ["Ga", 0.5616, 0.4569, 0.4469], ["Ga", 0.4527, 0.939, 0.6501], ["O", 0.7845, 0.7412, 0.5085], ["Ga", 0.4684, 0.2735, 0.337], ["Ga", 0.4668, 0.8012, 0.5597], ["Ga", 0.7398, 0.5837, 0.3467], ["O", 0.5826, 0.2596, 0.8023], ["O", 0.6919, 0.2996, 0.5952], ["Ga", 0.3558, 0.2624, 0.646], ["Ga", 0.4805, 0.5154, 0.862], ["Ga", 0.715, 0.4057, 0.8423], ["O", 0.8425, 0.2405, 0.2906], ["O", 0.0177, 0.8458, 0.6729], ["O", 0.6836, 0.7145, 0.3366], ["O", 0.8503, 0.5024, 0.5091], ["Ga", 0.5887, 0.7341, 0.7518], ["Ga", 0.1877, 0.2124, 0.8501], ["O", 0.3044, 0.3767, 0.8793], ["O", 0.9697, 0.6143, 0.6094], ["O", 0.5311, 0.8107, 0.375], ["O", 0.0074, 0.1958, 0.5965], ["Ga", 0.1643, 0.6656, 0.6071], ["O", 0.7077, 0.8996, 0.706], ["O", 0.8288, 0.3407, 0.8682], ["Ga", 0.9784, 0.0354, 0.5691], ["O", 0.2354, 0.2231, 0.7797], ["O", 0.8284, 0.1628, 0.475], ["Ga", 0.0407, 0.5792, 0.7906], ["Ga", 0.6386, 0.5227, 0.6848], ["O", 0.5607, 0.4596, 0.3175], ["O", 0.4369, 0.6754, 0.8741], ["Ga", 0.359, 0.3977, 0.7524], ["Ga", 0.158, 0.3658, 0.5898], ["Ga", 0.1208, 0.8766, 0.3908], ["Ga", 0.7723, 0.3162, 0.3337], ["O", 0.2509, 0.4438, 0.523], ["Ga", 0.2275, 0.9217, 0.8209], ["O", 0.2512, 0.4536, 0.7173], ["O", 0.0978, 0.9583, 0.568], ["Ga", 0.8775, 0.0032, 0.7996], ["O", 0.3098, 0.6777, 0.4317], ["O", 0.7982, 0.6915, 0.7189], ["Ga", 0.0835, 0.39, 0.3967], ["Ga", 0.9388, 0.6469, 0.6807], ["O", 0.0484, 0.8838, 0.7946], ["O", 0.994, 0.15, 0.846], ["O", 0.8274, 0.5015, 0.3114], ["Ga", 0.1805, 0.963, 0.6308], ["O", 0.8282, 0.8929, 0.6094], ["Ga", 0.6711, 0.782, 0.4614], ["N", 0.3796, 0.3994, 0.2234], ["Ga", 0.535, 0.0916, 0.2553], ["O", 0.4956, 0.0191, 0.4285], ["Ga", 0.147, 0.0487, 0.7412], ["O", 0.2188, 0.0587, 0.869], ["O", 0.7532, 0.8106, 0.8051], ["O", 0.3935, 0.1344, 0.6154], ["Ga", 0.0625, 0.4247, 0.7033], ["O", 0.0392, 0.4426, 0.4615], ["O", 0.596, 0.7251, 0.2455], ["O", 0.2677, 0.8683, 0.3569], ["O", 0.4372, 0.762, 0.6353], ["O", 0.8205, 0.9057, 0.4201], ["O", 0.9671, 0.0272, 0.735], ["O", 0.6672, 0.1811, 0.2067], ["O", 0.1933, 0.7289, 0.8229], ["N", 0.3468, 0.4074, 0.6142], ["O", 0.1941, 0.1121, 0.6722], ["O", 0.1856, 0.0517, 0.4209], ["N", 0.1558, 0.6727, 0.2644], ["Ga", 0.3842, 0.7744, 0.8275], ["O", 0.4991, 0.9109, 0.2796], ["Ga", 0.1506, 0.9912, 0.4955], ["Ga", 0.8396, 0.3482, 0.4682], ["Ga", 0.2996, 0.8536, 0.2778], ["Ga", 0.9333, 0.0931, 0.4416], ["H", 0.4402, 0.3654, 0.2057], ["H", 0.554, 0.7415, 0.215], ["H", 0.0349, 0.012, 0.2531], ["H", 0.7553, 0.2196, 0.2263], ["H", 0.3956, 0.665, 0.9085], ["H", 0.488, 0.0375, 0.846], ["H", 0.286, 0.0865, 0.8973], ["H", 0.6953, 0.556, 0.9092]]}, "definitions": "The barrier for holes is the channel's valence edge less the insulator's, and that for electrons is the insulator's conduction edge less the channel's. By our own rule, the glass's valence edge passes over one filled level for every 20 anions, which in oxides usually puts it 0.2 to 0.7 eV under the highest, and with nitrogen can put it further. Its conduction edge passes over up to as many empty levels that are spread over fewer than ten atoms.", "run_times": ["r²SCAN and HSE06 on the channel in our DFT code, 2 runs (3 to 12 atoms): 22 to 28 s each on 16 vCPUs (AMD EPYC, Intel Xeon).", "melt, quench and vibrations of the glass with PET-MAD, 6 runs (124 atoms): 2,705 to 3,780 s each on 4 vCPUs (AMD EPYC).", "r²SCAN relaxation of the glass in our DFT code, 6 runs (124 atoms): 162 to 2,187 s each on 16 vCPUs (AMD EPYC, Intel Xeon).", "levels of the glass in our DFT code, once with HSE06 and twice with dielectric-dependent PBE0, 6 runs (124 atoms): 413 to 1,172 s each on 16 vCPUs (AMD EPYC, Intel Xeon).", "melt and quench of the film with PET-MAD, 16 runs (150 atoms): 1,989 to 5,674 s each on 4 vCPUs (AMD EPYC).", "relaxation of the sheet on the film with PET-MAD and D3, 16 runs (186 atoms): 515 to 1,269 s each on 4 vCPUs (AMD EPYC).", "r²SCAN+rVV10 relaxation of the stack in our DFT code, 16 runs (186 atoms): 65 to 136 s each on 16 vCPUs (AMD EPYC, Intel Xeon)."]}